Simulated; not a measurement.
{"material": "amorphous B₂O₃ on SiGe", "family": "amorphous insulators on silicon, germanium and other cubic channels", "design": {"channel": "SiGe", "host": "B", "guest": null, "share": 0.3, "nitrogen": 0}, "what": "band alignment of amorphous B₂O₃ and SiGe(001), as the mean of 10 stacks", "method": "A stack is periodic, with two abrupt interfaces on SiGe(001), and has no native oxide, interlayer, hydrogen or fixed charge. The insulator has just enough extra anions to take the electrons of the faces' cut bonds. The channel is an unstrained, ordered cell of eight atoms, and not a random alloy. The insulator was melted and quenched between the faces by the learned potential PET-MAD, with every mass set to 25 u, under restraints that keep the channel whole, its back bonds free of anions, the anions apart and the film unpolarised. Then r²SCAN relaxed it for up to about eight steps at one k-point, with the channel's inner planes held, and lined up the two sides by the potentials at their atoms. The insulator's edges are medians over 6 cells of the glass alone, which PET-MAD quenched and r²SCAN relaxed. They are from PBE0 with 1/ε∞ of exact exchange, in one snapshot of PET-MAD's zero-point and 300 K vibrations. The channel's edges are HSE06's at r²SCAN's lattice, with the valence edge raised as spin–orbit coupling raises r²SCAN's. The code is our DFT code, but for the channel's lattice and spin–orbit shift and the glass's ε∞, which are VASP's. The optical permittivity is from r²SCAN in VASP.", "check_against_measurements": {"summary": "This method failed its check, against internal photoemission from one group on 12 channels and photoemission from seven groups on silicon. Between channels, a change in the insulator's conduction edge over the channel's valence edge was 0.68 eV off (root mean square), where 0.5 was allowed and predicting no change gives 0.70. A change of insulator was 0.69 eV off for electrons, against 0.64, and 0.87 for holes, against 0.92. Without silica, both were about twice as far off as predicting no change. Against internal photoemission, the conduction edges of insulators other than silica lay 0.5 eV too low on silicon, on average, and 0.5 eV too high on germanium. Barriers for holes were 0.7 eV too high on average, and Al₂O₃'s and HfO₂'s on silicon 0.9 to 2.3 eV too high. Nine of the alloy channels weren't compared, SiGe among them. The channel's gap, which the barrier for electrons subtracts, is unchecked, as are the density, the permittivity and the bonds.", "properties": {}}, "caveats": ["The potential feels no long-range field, and it sets where the ions near the interface end up, and so the interface's dipole. Melting eight pairs again in r²SCAN moved their mean barriers by up to 0.7 eV, and the standard errors leave that out.", "A stack has a gap if r²SCAN gives it over 0.3 eV at its one k-point. The others are averaged in, and the mean is unsound if they are the majority.", "By our own rule, a cell is partly crystallised if its cations' strongest Bragg peak is over half a perfect crystal's. Glassy ones have 0.15 to 0.4 of it, and some lie between.", "The hybrid's gaps of these glasses can miss those of real films by about 2 eV either way. Silica's is 9.9 eV against a measured 8.9 (Afanas'ev and Stesmans, 2000)."], "percent_of_stacks_with_a_gap": 90.0, "channel_gap_ev": 0.881, "values": {"electron_barrier_ev": 4.162, "hole_barrier_ev": 5.341, "insulator_gap_ev": 10.384, "density_g_cm3": 1.553, "optical_permittivity": 1.93}, "standard_errors_of_sampling": {"electron_barrier_ev": 0.14, "hole_barrier_ev": 0.188, "insulator_gap_ev": 0.211, "density_g_cm3": 0.052, "optical_permittivity": 0.038}, "standard_deviation_between_stacks_ev": 0.363, "with_the_glass_edges_from": {"r2scan": {"electron_barrier_ev": 3.067, "hole_barrier_ev": 2.653}, "hse06": {"electron_barrier_ev": 3.187, "hole_barrier_ev": 3.558}, "dielectric_dependent_pbe0_at_rest": {"electron_barrier_ev": 4.281, "hole_barrier_ev": 5.754}}, "partly_crystallised_but_counted_with_the_rest": {"stacks": "0 of 10", "cells_of_the_glass": "0 of 6"}, "definitions": "The barrier for holes is the channel's valence edge less the insulator's, and that for electrons is the insulator's conduction edge less the channel's. By our own rule, the glass's valence edge passes over one filled level for every 20 anions, which in oxides usually puts it 0.2 to 0.7 eV under the highest, and with nitrogen can put it further. Its conduction edge passes over up to as many empty levels that are spread over fewer than ten atoms.", "run_times": ["r²SCAN and HSE06 on the channel's crystal in our DFT code (8 atoms): 40 s on 16 vCPUs (AMD EPYC).", "melt, quench and vibrations of the glass with PET-MAD, 6 runs (130 atoms): 1,594 to 1,760 s each on 4 vCPUs (Intel Xeon).", "r²SCAN relaxation of the glass in our DFT code, 6 runs (130 atoms): 505 to 1,236 s each on 16 vCPUs (AMD EPYC, Intel Xeon).", "levels of the glass in our DFT code, once with HSE06 and twice with dielectric-dependent PBE0, 6 runs (130 atoms): 222 to 370 s each on 16 vCPUs (AMD EPYC, Intel Xeon).", "melt and quench of the insulator on the channel with PET-MAD, 10 runs (254 atoms): 621 to 2,424 s each on 16 vCPUs (AMD EPYC, Intel Xeon).", "r²SCAN relaxation of the stack in our DFT code, 10 runs (254 atoms): 143 to 361 s each on 16 vCPUs (AMD EPYC, Intel Xeon)."]}